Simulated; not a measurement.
{"film": "amorphous In–Ga oxide (In:Ga = 2:1)", "defect": "one added H", "method": "Plane-wave PAW DFT in VASP 6.6.1, with the potentials In_d, Ga_d_GW, Zn, O and H, at 450 eV, in a periodic amorphous cell of about 72 metal atoms, made self-consistent at the one k-point (¼, ¼, ¼). Each run begins with a rough one in PBEsol, which in a charged cell gives a BRMIX warning, as it starts from neutral atoms. Every run is a single point at a structure that r²SCAN relaxed in our DFT code, in a cell that a learned potential had quenched. A defect's structure is a minimum from a search about one site. It needn't be the lowest there, nor its charge the stable one. The cell has one defect for about 100 O, and a uniform background cancels any charge. Its O are matched to the perfect film's by the least movement, which also names any vacant site, and a distance from the defect is from the nearest of that site and its H. The O K edge is the absorption of X-rays by one O's 1s electron, in the dipole approximation, as the mean of three polarisations. The cell is made self-consistent, without spin, with a whole 1s electron or half of one taken from that O and from the cell, in the meta-GGA r²SCAN or LAK. With that density held, the empty levels are found at four special k-points. A line's energy is its level, plus the cost in total energy of the whole hole in the same functional, plus one constant for each method, which puts crystalline ZnO's highest peak at 537.6 eV, the median of seven published spectra, which span 1.1 eV. Lines are Gaussians, 1 eV wide at half height, and there are no vibrations or excitations of a second electron. Everything is for 528 to 548 eV. The edge is where the cross-section first reaches 0.25 Mb, the mean energy is weighted by it, and a peak is a maximum that stands out by 3% of the highest. An initial-state shift is the depth of r²SCAN's 1s level with no hole, less the mean in the perfect cell. For that, the levels of the half of the atoms that lie furthest from the defect are aligned with the perfect cell's. The O is the hydroxyl's, or at a vacancy the one within 4 Å whose level the vacancy changes most, up or down. It's compared with the O at the same site of the perfect film. A film's spectrum would be the mean over all its O. The initial-state shifts aren't corrected for the charged defect's periodic images or background. In, Ga and Zn count as bonded to O within 2.65, 2.35 and 2.5 Å, and to H within 2.45, 2.2 and 2.25, and H to O within 1.3.", "film's_making": "The film is modelled by 8 cubic, periodic and stoichiometric cells of 180 atoms, with no surface and no hydrogen of their own. A learned potential cooled each from a melt, at 10 K/ps from 1,900 to 700 K, at no pressure. r²SCAN relaxed the cells to zero pressure, though a cube keeps a shear stress of about 1 GPa, and aged them: it put a vacancy (neutral, and +2) or a proton at each O, or a hydride beside each metal atom, relaxed, undid that and relaxed again, and kept any form that was over 0.04 eV lower with no O–O or metal–metal bond. A wider search can still find lower ones. A sputtered or ALD film isn't made so, and its structure may differ.", "known_errors": "At three sites in r²SCAN with a whole hole, a 3×3×3 mesh in place of the four k-points changed the cross-section by 1% on average, and moved the edge and peaks by at most 0.1 eV, though a faint peak can come or go. No larger cell was tried, and no second code has repeated a spectrum.", "lab_check": "Six measured peaks of crystalline β-Ga₂O₃, In₂O₃ and Mg(OH)₂ were compared with our nearest ones. On the scale that we had fixed beforehand, from the highest peaks of ZnO and MgO, r²SCAN's with a whole hole were 1.0 eV off on average, or 30% of the peaks' spacing, which misses our bar of 15%. That matched different peaks of MgO, so after seeing the spectra we set the scale here on ZnO alone. On it the miss is 0.5 eV (15%) with a whole hole in either functional, which is no fresh test. Half a hole does as well on the oxides, but gives no separate first peak in the hydroxide. The heights weren't checked, and we found no measured spectrum of a film like these or of a defect.", "series": "O K edges: added H atoms in amorphous In–Ga oxide (In:Ga = 2:1)", "cell": {"name": "cell 7, site 164", "atoms_with_no_defect": "In48 Ga24 O108", "side_Å": 13.21, "film's_density_g/cm³": 6.44}, "charge": "+1", "hydrogen_is": "a hydroxyl", "atoms_within_4_Å_of_the_defect_or_described_below,_by_their_numbers_in_this_cell,_xyz_in_Å": "H 180: 0.00 0.00 0.00; O 129: 0.96 0.03 0.22; O 153: -1.40 0.53 0.75; In 7: 0.05 0.56 2.25; O 98: -0.42 1.50 -1.99; In 39: 1.77 1.56 -1.02; In 42: 1.33 -2.21 0.66; O 101: 0.30 -2.42 -1.10; In 13: -1.29 2.42 -0.17; O 155: 0.28 -1.72 2.37; Ga 62: -1.63 0.13 -2.57; O 164: -2.37 -1.29 -1.64; In 28: -3.15 -0.47 0.29; Ga 64: 1.11 -1.66 -2.55; O 156: 2.55 -0.79 -1.88; O 87: 0.75 3.29 -0.29; Ga 58: -1.46 -2.95 -1.20; O 107: -0.38 2.79 2.14; O 109: 2.04 1.12 2.71; O 117: -0.26 -0.84 -3.53; O 114: -3.19 1.38 -1.10; O 83: -2.27 -2.82 0.51; O 141: 3.24 -1.51 1.03; O 124: 3.51 1.24 0.11; Ga 54: 3.40 0.26 1.76", "O": "atom 129", "is": "a hydroxyl's O", "neighbours_(and_how_many_O_each_metal_has)": "In at 2.13 Å (6 O), In at 2.29 Å (6 O), In at 2.31 Å (5 O); H at 0.989 Å", "from_the_defect_Å": 0.99, "in_the_perfect_film": "Ga at 2.00 Å (5 O), In at 2.11 Å (6 O), In at 2.16 Å (6 O), In at 2.21 Å (5 O)", "moved_from_there_Å": 0.54, "initial-state_shift_in_r²SCAN_eV": 0.5, "of_which_the_change_from_the_perfect_film_eV": 0.89, "absorption_in_the_perfect_film": {"cross-section_in_Mb_at_every_0.5_eV_from_528_eV": {"r²SCAN, whole hole": "0.00 0.00 0.00 0.00 0.00 0.02 0.07 0.17 0.34 0.56 0.74 0.89 0.96 0.82 0.56 0.44 0.50 0.59 0.69 0.71 0.68 0.69 0.70 0.77 0.84 0.81 0.70 0.61 0.57 0.52 0.47 0.41 0.40 0.40 0.38 0.35 0.34 0.34 0.34 0.31 0.29", "r²SCAN, half a hole": "0.00 0.00 0.00 0.01 0.02 0.05 0.11 0.21 0.36 0.56 0.74 0.89 0.97 0.85 0.63 0.55 0.56 0.62 0.76 0.80 0.77 0.73 0.76 0.90 1.01 0.97 0.85 0.79 0.75 0.69 0.59 0.53 0.51 0.51 0.47 0.43 0.42 0.41 0.38 0.35 0.33", "LAK, whole hole": "0.00 0.00 0.00 0.00 0.01 0.02 0.08 0.18 0.34 0.54 0.72 0.85 0.91 0.78 0.55 0.44 0.50 0.58 0.66 0.67 0.64 0.65 0.67 0.74 0.82 0.79 0.68 0.59 0.56 0.51 0.46 0.41 0.40 0.39 0.37 0.33 0.33 0.34 0.34 0.32 0.28"}, "peaks_in_eV_(and_Mb)": {"r²SCAN, whole hole": "533.9 (0.96), 537.3 (0.72), 540.1 (0.85)", "r²SCAN, half a hole": "534.0 (0.97), 537.4 (0.80), 540.1 (1.02)", "LAK, whole hole": "533.9 (0.91), 537.3 (0.68), 540.1 (0.82)"}, "edge_eV": {"r²SCAN, whole hole": 531.77, "r²SCAN, half a hole": 531.65, "LAK, whole hole": 531.75}, "mean_energy_eV": {"r²SCAN, whole hole": 538.84, "r²SCAN, half a hole": 539.08, "LAK, whole hole": 538.86}}, "absorption_with_the_defect": {"cross-section_in_Mb_at_every_0.5_eV_from_528_eV": {"r²SCAN, whole hole": "0.00 0.00 0.00 0.00 0.00 0.00 0.00 0.01 0.03 0.08 0.18 0.34 0.55 0.73 0.82 0.83 0.83 0.96 0.91 0.73 0.78 0.93 0.97 0.98 0.98 0.92 0.80 0.66 0.57 0.53 0.52 0.49 0.41 0.37 0.39 0.44 0.48 0.46 0.39 0.36 0.35", "r²SCAN, half a hole": "0.00 0.00 0.00 0.00 0.00 0.00 0.01 0.02 0.05 0.11 0.20 0.34 0.52 0.70 0.76 0.62 0.47 0.62 0.84 0.82 0.84 0.95 0.99 0.96 0.99 1.13 1.16 0.99 0.82 0.78 0.77 0.64 0.50 0.47 0.52 0.60 0.62 0.56 0.49 0.45 0.41", "LAK, whole hole": "0.00 0.00 0.00 0.00 0.00 0.00 0.00 0.01 0.02 0.07 0.15 0.28 0.48 0.69 0.84 0.93 0.94 0.97 0.86 0.68 0.71 0.87 0.92 0.93 0.95 0.90 0.80 0.68 0.56 0.50 0.50 0.50 0.44 0.38 0.39 0.43 0.46 0.45 0.39 0.35 0.35"}, "peaks_in_eV_(and_Mb)": {"r²SCAN, whole hole": "536.7 (0.98), 539.7 (0.99), 546.1 (0.48)", "r²SCAN, half a hole": "534.9 (0.76), 537.1 (0.85), 538.9 (0.99), 540.8 (1.18), 545.8 (0.63)", "LAK, whole hole": "536.5 (0.97), 539.9 (0.95), 546.2 (0.46)"}, "edge_eV": {"r²SCAN, whole hole": 533.26, "r²SCAN, half a hole": 533.21, "LAK, whole hole": 533.39}, "mean_energy_eV": {"r²SCAN, whole hole": 539.66, "r²SCAN, half a hole": 540.26, "LAK, whole hole": 539.68}}, "change_from_the_perfect_film_eV": {"edge": {"r²SCAN, whole hole": 1.49, "r²SCAN, half a hole": 1.56, "LAK, whole hole": 1.63}, "mean energy": {"r²SCAN, whole hole": 0.82, "r²SCAN, half a hole": 1.18, "LAK, whole hole": 0.83}}, "run_times": ["r²SCAN ground state, with core levels and field gradients, in VASP, 2 runs (180 to 181 atoms): 697 to 745 s each on 16 vCPUs (AMD EPYC, Intel Xeon).", "r²SCAN single point with a core hole, and its absorption at that density, in VASP, 2 runs (180 to 181 atoms): 2,267 to 2,796 s each on 16 vCPUs (AMD EPYC).", "r²SCAN single point with half a core hole, and its absorption at that density, in VASP, 2 runs (180 to 181 atoms): 2,669 to 3,614 s each on 16 vCPUs (AMD EPYC, Intel Xeon).", "LAK single point with a core hole, and its absorption at that density, in VASP, 2 runs (180 to 181 atoms): 1,699 to 3,488 s each on 16 vCPUs (AMD EPYC).", "LAK ground state, with core levels and field gradients, in VASP, 2 runs (180 to 181 atoms): 754 to 1,421 s each on 16 vCPUs (AMD EPYC)."]}